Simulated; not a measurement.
{"material": "amorphous La₀.₈Zr₀.₂O₀.₉₇N₀.₄₂ on GaN", "family": "amorphous insulators on GaN and silicon carbide", "design": {"channel": "GaN", "host": "La", "guest": "Zr", "share": 0.2, "nitrogen": 0.3}, "what": "band alignment of amorphous La₀.₈Zr₀.₂O₀.₉₇N₀.₄₂ on GaN(0001)", "method": "The line-up is the mean of 10 stacks in r²SCAN, and the insulator's edges are the median of 6 vibrating cells in dielectric-dependent PBE0. All were quenched with the learned potential PET-MAD. The channel's edges are HSE06's, with spin–orbit coupling. The code is our DFT code, but for the channel's lattice and spin–orbit shift and the permittivity, which are VASP's. The interfaces are abrupt, with no interlayer. A stack has a gap if r²SCAN gives it over 0.3 eV at its one k-point. The others are averaged in, and the barriers are unsound if they are the majority. The optical permittivity is from r²SCAN in VASP.", "check_against_measurements": {"summary": "Barriers for holes were compared with 18 photoemission values from three groups, mostly of simple oxides on GaN. A change of insulator within one group's values was 0.63 eV off, against 1.03 eV for predicting no change, but among the metal oxides alone it was hardly better than predicting no change. Barriers for electrons failed the same check (1.6 eV off, no better than no change), and oxynitrides, the interface's own dipole and the other properties are unchecked.", "properties": {"barrier for holes": {"bar": "missed, with an error in a change of 0.63 eV, where 0.5 was allowed and predicting no change gives 1.03", "least_change_taken_as_resolved": "0.65 eV"}}, "failed": {"barrier for electrons": "an error in a change of 1.63 eV, against a bar of 0.50 and 1.60 for predicting no change"}}, "known_limit": "Against 12 measured cases on GaN and SiC, ten of this method's conduction edges were within about 0.8 eV, as often high as low. MgO's was about 3 eV too low, and that of an oxide of Al and Ti 1.5 eV too high. So a change in the barrier for electrons between insulators was no better than predicting none.", "caveats": ["By our own rule, a cell is partly crystallised if its cations' strongest Bragg peak is over half a perfect crystal's. Glassy ones have 0.15 to 0.4 of it, and some lie between.", "The hybrid's gaps of these glasses can miss those of real films by about 2 eV either way. Silica's is 9.9 eV against a measured 8.9 (Afanas'ev and Stesmans, 2000), and MgO's barriers on GaN are 2.3 eV for holes and 0.1 for electrons, against a measured 1.2 and 2.8 (Supardan and colleagues, 2019)."], "against_photoemission": "This very pair wasn't compared. In the check's La₂O₃ on GaN, the barrier for holes is 0.97 eV below one group's measured value. Nitrogen moves the valence edge, and this design may miss by another amount.", "percent_of_stacks_with_a_gap": 100.0, "channel_gap_ev": 3.154, "values": {"electron_barrier_ev": 1.11, "hole_barrier_ev": -0.922, "insulator_gap_ev": 3.342, "density_g_cm3": 5.81, "optical_permittivity": 4.971}, "standard_errors_of_sampling": {"electron_barrier_ev": 0.149, "hole_barrier_ev": 0.132, "insulator_gap_ev": 0.085, "density_g_cm3": 0.067, "optical_permittivity": 0.068}, "partly_crystallised_but_counted_with_the_rest": {"stacks": "1 of 10", "cells_of_the_glass": "0 of 6"}, "definitions": "The barrier for holes is the channel's valence edge less the insulator's, and that for electrons is the insulator's conduction edge less the channel's. By our own rule, the glass's valence edge passes over one filled level for every 20 anions, which in oxides usually puts it 0.2 to 0.7 eV under the highest, and with nitrogen can put it further. Its conduction edge passes over up to as many empty levels that are spread over fewer than ten atoms.", "run_times": ["r²SCAN and HSE06 on the channel's crystal in our DFT code (4 atoms): 11 s on 16 vCPUs (Intel Xeon).", "melt, quench and vibrations of the glass with PET-MAD, 6 runs (96 atoms): 1,643 to 3,954 s each on 4 vCPUs (AMD EPYC).", "r²SCAN relaxation of the glass in our DFT code, 6 runs (96 atoms): 347 to 2,919 s each on 16 vCPUs (AMD EPYC, Intel Xeon).", "levels of the glass in our DFT code, once with HSE06 and twice with dielectric-dependent PBE0, 6 runs (96 atoms): 234 to 746 s each on 16 vCPUs (AMD EPYC, Intel Xeon).", "melt and quench of the insulator on the channel with PET-MAD, 10 runs (274 atoms): 564 to 1,805 s each on 16 vCPUs (AMD EPYC, Intel Xeon).", "r²SCAN relaxation of the stack in our DFT code, 10 runs (364 atoms): 614 to 1,422 s each on 16 vCPUs (AMD EPYC, Intel Xeon)."]}